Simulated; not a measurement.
{"formula": "TaNb4Au", "space_group": "P2/m", "property": "orbital make-up of the electronic states", "method": {"name": "r²SCAN, with Löwdin's projections of the states", "program": "our DFT code", "known_error": "In our tests on 61 crystals, our DFT code and VASP agreed within 0.05 eV on a centre and 1 point on a share nine times in ten, but another choice of orbitals often changes a share by 10 to 60% of itself, and typically moves a centre by 0.1 eV, or by 0.3 for an early metal's d and 0.7 for a metal's p."}, "notes": ["Our DFT code projects the states on free atoms' orbitals, made orthogonal by Löwdin's method, and our own script averages over energy, so counts and shares are approximate.", "A shell's centre is the mean energy of the middle 80% of its filled states, over all its element's atoms, and its marks are the means around their 10% and 90% points. Its count includes its share of the bonds, so a formally empty shell has one too.", "Energies are from the Fermi level, and states are counted down to −12 eV, or −17 for Ta 5d and Nb 4d. A shell may have gaps between its marks, so its centre is a mean and needn't be a level. Weight in a distant band can pull a mark far out, and the centre too.", "Densities of states are of both spins, and are converged to about 5%, except beside narrow peaks and in dips. Those at the Fermi level are averaged over about 0.1 eV, so beside a steep edge they take in its tail.", "The rest of the states lies in shells that aren't named, such as most elements' outer s, or in no orbital, as between the atoms. Most metals' empty p shells aren't projected on, so their neighbours' counts and shares take in part of that weight.", "These states are calculated without spin–orbit coupling, which would split Au 5d and Ta 5d."], "structure": {"cell": {"a": 2.755, "b": 4.785, "c": 8.096, "beta": 90.14}, "sites": [["Ta", "1a", 0, 0, 0], ["Nb", "2m", 0.3625, 0, 0.3304], ["Nb", "2n", 0.3363, 0.5, 0.8356], ["Au", "1f", 0, 0.5, 0.5]], "relaxed_in": "r²SCAN", "starting_structure": "a calculated one from the Alexandria database"}, "values": {"filled_shells": {"Ta 5d": {"electrons_per_atom": 3.9, "centre_eV": -1.95, "lower_mark_eV": -3.4, "upper_mark_eV": -0.5}, "Nb 4d": {"electrons_per_atom": 4.3, "centre_eV": -1.79, "lower_mark_eV": -4.3, "upper_mark_eV": -0.4}, "Au 5d": {"electrons_per_atom": 9.5, "centre_eV": -5.29, "lower_mark_eV": -6.2, "upper_mark_eV": -3.1}}, "states_at_the_fermi_level_per_eV_per_atom": 0.98, "mean_states_per_eV_per_atom_in_ranges_from_the_fermi_level": {"−1.5 to 0 eV": 1.19, "−0.3 to 0 eV": 0.99, "0 to 0.3 eV": 0.85, "0 to 1.5 eV": 0.67}, "shares_at_the_fermi_level_percent": {"Nb 4d": 70, "Ta 5d": 10, "Au 5d": 5, "the rest": 16}, "states_at_the_fermi_level_per_eV_per_atom_of_its_element": {"Ta 5d": 0.57, "Nb 4d": 1.02, "Au 5d": 0.27}}, "ground_state": {"method": "r²SCAN", "program": "our DFT code", "energy_above_hull_meV_per_atom": 75, "magnetic_order": "none"}, "notes_on_the_results": {"notes": ["Within 1.5 eV of the Fermi level the density of states, per eV and atom and averaged over about 0.1 eV, is highest (1.50) at −1.35 eV. It stays above half of that from −2.12 to +0.23 eV, which reaches beyond those 1.5 eV. Within 1.5 eV of the Fermi level it is lowest (0.44) at +1.10 eV."]}, "run_times": {"this_property": ["Our DFT code, r²SCAN single point with density of states (6 atoms, 520 k-points, 2,688-point k-mesh for the density of states): 23 s on 16 vCPUs (AMD EPYC)."]}}